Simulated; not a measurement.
{"formula": "TiFeGe2", "space_group": "P4/nmm", "property": "magnetocrystalline anisotropy and orbital moments", "method": {"name": "r²SCAN with spin–orbit coupling, in the projected form, by second variation, summed by tetrahedra", "program": "dft", "known_error": "On 20 ferromagnetic metals in our tests, given their measured structures and orders, it had the measured easy direction for 16 and the anisotropy constant within a factor of two for 10, but another order can reverse its sign. r²SCAN has no unique form for spins that can tilt. On 60 random magnets with small cells, in the DFT code but with smearing, older PAW data and coarser k-meshes, the spin–orbit part in its multicollinear form, which we trust less, differed from the projected form's by a median of 21%, and had the other sign for 6. In the projected form, second variation came within 10% of self-consistent runs for 56 of the 58 of those that had both."}, "notes": ["These values belong to the calculated collinear order, which may well not be the real one, and another order would have others.", "The anisotropy is for 0 K, and includes the dipolar energy. We haven't tested the orbital moments against measurements.", "An element's sites are numbered as they come in the structure.", "The remaining notes are on the crystal's structure and ground state.", "r²SCAN puts the magnetic metals Cr, Fe and Co too low in energy beside many of their compounds, so one that has been made can seem unstable, most of all where that element is among its competing phases.", "r²SCAN can give a metal moments that are too large, or that the real one lacks, and can choose the wrong order."], "structure": {"origin_choice": 2, "cell": {"a": 3.636, "c": 9.042}, "sites": [["Ti", "2c", 0.25, 0.25, 0.2721], ["Fe", "2a", 0.75, 0.25, 0], ["Ge", "2b", 0.75, 0.25, 0.5], ["Ge", "2c", 0.25, 0.25, 0.8108]], "relaxed_in": "r²SCAN", "starting_structure": "a guess, made by putting other elements into a known structure and scaling its cell"}, "values": {"anisotropy_constant_MJ_per_m3": -0.24, "anisotropy_energy_meV_per_magnetic_atom": -0.091, "easy_plane_at_right_angles_to": "c", "direction_is_clear_of_the_k_point_error": true, "orbital_moments_μB": {"spins along c": {"Ti": 0.001, "Fe": 0.057}, "spins along a": {"Ti": 0.012, "Fe": 0.061}}}, "ground_state": {"method": "r²SCAN", "program": "dft", "energy_above_hull_meV_per_atom": 35, "magnetic_order": "antiferromagnetic"}, "notes_on_the_results": {"notes": ["In the calculated order, spins are parallel out to 8.13 Å, and opposed in all of the Fe–Fe pairs at 9.04 Å and in none at 9.27 Å. The real crystal's pattern can be another.", "Spin–orbit coupling is added to the collinear state by second variation. In r²SCAN the spin moments within atomic spheres are Ti ±0.07, Fe ±2.83, Ge2 ±0.04 μB.", "The spins lie in the plane at right angles to c. Along c they cost 0.091 meV per magnetic atom more, so K = −0.243 MJ/m³, to within about 0.013 from the k-points and how they are summed.", "In meV per magnetic atom, the energy along a less that along c is made of +0.076 from spin–orbit coupling in second variation with smearing, −0.009 from removing the smearing and −0.157 from the dipolar fields between the atoms (without a sample's shape). Half the change in each element's spin–orbit energy is Ti −0.007, Fe +0.078, Ge +0.003. That splits what two elements cause together equally between them, and would add up to the first part if second order were exact.", "Orbital moments are means over a site's atoms, projected on orthogonalised (Löwdin) atomic orbitals, in second variation, and positive where parallel to the atom's spin.", "The dipolar part is summed over the spin density of the run without spin–orbit coupling. It leaves out each atom's field on itself, taking an atom to be all the points that lie nearest to it. With touching spheres as the atoms, it would be −0.155 meV per magnetic atom, in place of −0.157.", "In its projected form, r²SCAN sees the spin density only along the direction that is being tested, so a tilt of the spins away from that direction has no exchange field.", "The finest k-mesh has 1,296 points. The directions' energies are summed on it by tetrahedra, which have no smearing but converge more slowly with the k-mesh. The density, the spin and orbital moments and the elements' shares have a Gaussian smearing of 0.1 eV. The PAW data and the cutoff, of 561 eV, are the defaults of the DFT code."]}, "run_times": {"this_property": ["r²SCAN single point (16 atoms, 162 k-points, spin-polarised): 18 s on 8 vCPUs (Intel Xeon).", "NumPy and SciPy, dipolar sum over the spin density: 9 s on 8 vCPUs (Intel Xeon).", "r²SCAN single point with force-theorem magnetic anisotropy, continued from the converged state, 2 runs (16 atoms, 162 k-points, spin-polarised): 61 s and 3.6 min (1,296-point k-mesh for the non-self-consistent bands) on 8 vCPUs (Intel Xeon).", "Together these used 41 vCPU-minutes."]}}